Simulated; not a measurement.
{"formula": "La2SnO2S3", "space_group": "Pnma", "property": "infrared spectrum", "method": {"name": "r²SCAN, from the harmonic vibrations at Γ and the Born charges", "program": "dft", "known_error": "In our tests of r²SCAN on 200 measured infrared and Raman lines of 41 crystals, half of the frequencies were within 1.6% and nine in ten within 7%, soft ones worst, but no intensity was compared with a measurement."}, "notes": ["By symmetry, the optical modes are 13Ag + 11B1g + 13B2g + 11B3g, seen in Raman spectra alone; 12B1u + 10B2u + 12B3u, seen in infrared spectra alone; and 11Au, seen in neither.", "Only a few kinds of bond are examined in naming a mode's motion, so it may also stretch others.", "The lines are at their harmonic, transverse frequencies. Stability away from Γ wasn't calculated. Intensities are areas, averaged over directions and for a mole of the formula as it's written. A relative one has the largest as 100, and is null where symmetry forbids the line. Brackets give the direction of the field that is absorbed. Only the main shares of the kinetic energy are given.", "The values leave out spin–orbit coupling.", "The remaining notes are on the crystal's structure and ground state.", "The gap in r²SCAN is typically 20 to 30% too narrow, by our tests."], "caution": "Some of these results are doubtful; see the notes after them.", "structure": {"cell": {"a": 5.895, "b": 19.171, "c": 5.882}, "sites": [["La", "8d", 0.2479, 0.063, 0.0019], ["Sn", "4c", 0.3462, 0.25, 0.4294], ["O", "8d", 0.0007, 0.0004, 0.7487], ["S", "4c", 0.2573, 0.25, 0.0186], ["S", "8d", 0.2437, 0.1339, 0.5128]], "relaxed_in": "r²SCAN", "starting_structure": "a calculated one from the Materials Project"}, "values": {"infrared_active_lines": 34, "strongest_line_cm-1": 274, "its_intensity_km_per_mol": 1419, "total_intensity_km_per_mol": 5731, "highest_polar_longitudinal_frequency_cm-1": 519, "lines": [{"frequency_cm-1": 34, "symmetry": "Au", "relative_intensity": null, "raman_active": false, "kinetic_energy": "La 79%"}, {"frequency_cm-1": 37, "symmetry": "B2u (∥ b)", "relative_intensity": 0, "raman_active": false, "kinetic_energy": "La 82%"}, {"frequency_cm-1": 50, "symmetry": "Ag", "relative_intensity": null, "raman_active": true, "kinetic_energy": "Sn 72%, S 26%"}, {"frequency_cm-1": 51, "symmetry": "B2g", "relative_intensity": null, "raman_active": true, "kinetic_energy": "Sn 71%, S 27%"}, {"frequency_cm-1": 61, "symmetry": "B3u (∥ a)", "relative_intensity": 0, "raman_active": false, "kinetic_energy": "La 48%, Sn 38%"}, {"frequency_cm-1": 66, "symmetry": "B1u (∥ c)", "relative_intensity": 0, "raman_active": false, "kinetic_energy": "Sn 54%, La 33%"}, {"frequency_cm-1": 67, "symmetry": "B2u (∥ b)", "relative_intensity": 10, "raman_active": false, "kinetic_energy": "S 59%, La 31%"}, {"frequency_cm-1": 71, "symmetry": "B3u (∥ a)", "relative_intensity": 0, "raman_active": false, "kinetic_energy": "La 71%, Sn 17%"}, {"frequency_cm-1": 71, "symmetry": "B1g", "relative_intensity": null, "raman_active": true, "kinetic_energy": "S 57%, Sn 41%"}, {"frequency_cm-1": 83, "symmetry": "B3g", "relative_intensity": null, "raman_active": true, "kinetic_energy": "S 79%, La 18%"}, {"frequency_cm-1": 88, "symmetry": "Ag", "relative_intensity": null, "raman_active": true, "kinetic_energy": "Sn 77%, S 22%"}, {"frequency_cm-1": 90, "symmetry": "Au", "relative_intensity": null, "raman_active": false, "kinetic_energy": "S 75%"}, {"frequency_cm-1": 90, "symmetry": "B3u (∥ a)", "relative_intensity": 0, "raman_active": false, "kinetic_energy": "Sn 78%, S 20%"}, {"frequency_cm-1": 97, "symmetry": "B3g", "relative_intensity": null, "raman_active": true, "kinetic_energy": "Sn 62%, S 35%"}, {"frequency_cm-1": 98, "symmetry": "Au", "relative_intensity": null, "raman_active": false, "kinetic_energy": "Sn 58%, S 34%"}, {"frequency_cm-1": 109, "symmetry": "B1g", "relative_intensity": null, "raman_active": true, "kinetic_energy": "La 80%, S 17%"}, {"frequency_cm-1": 110, "symmetry": "B2g", "relative_intensity": null, "raman_active": true, "kinetic_energy": "La 74%"}, {"frequency_cm-1": 110, "symmetry": "Ag", "relative_intensity": null, "raman_active": true, "kinetic_energy": "La 82%"}, {"frequency_cm-1": 111, "symmetry": "B1u (∥ c)", "relative_intensity": 0, "raman_active": false, "kinetic_energy": "La 71%, Sn 16%"}, {"frequency_cm-1": 112, "symmetry": "B3g", "relative_intensity": null, "raman_active": true, "kinetic_energy": "La 84%"}, {"frequency_cm-1": 112, "symmetry": "B1g", "relative_intensity": null, "raman_active": true, "kinetic_energy": "La 95%"}, {"frequency_cm-1": 113, "symmetry": "Au", "relative_intensity": null, "raman_active": false, "kinetic_energy": "La 98%"}, {"frequency_cm-1": 113, "symmetry": "Ag", "relative_intensity": null, "raman_active": true, "kinetic_energy": "La 97%"}, {"frequency_cm-1": 113, "symmetry": "B2g", "relative_intensity": null, "raman_active": true, "kinetic_energy": "Sn 47%, La 37%, S 16%"}, {"frequency_cm-1": 115, "symmetry": "B1u (∥ c)", "relative_intensity": 0, "raman_active": false, "kinetic_energy": "Sn 44%, La 41%"}, {"frequency_cm-1": 121, "symmetry": "B1u (∥ c)", "relative_intensity": 2, "raman_active": false, "kinetic_energy": "La 82%"}, {"frequency_cm-1": 121, "symmetry": "Au", "relative_intensity": null, "raman_active": false, "kinetic_energy": "La 84%"}, {"frequency_cm-1": 123, "symmetry": "B3g", "relative_intensity": null, "raman_active": true, "kinetic_energy": "La 82%, S 17%"}, {"frequency_cm-1": 124, "symmetry": "B2g", "relative_intensity": null, "raman_active": true, "kinetic_energy": "La 68%, Sn 16%, S 15%"}, {"frequency_cm-1": 128, "symmetry": "B1g", "relative_intensity": null, "raman_active": true, "kinetic_energy": "S 65%, Sn 18%, La 16%"}, {"frequency_cm-1": 137, "symmetry": "B2u (∥ b)", "relative_intensity": 0, "raman_active": false, "kinetic_energy": "S 60%, Sn 26%"}, {"frequency_cm-1": 157, "symmetry": "B3u (∥ a)", "relative_intensity": 25, "raman_active": false, "kinetic_energy": "S 84%"}, {"frequency_cm-1": 158, "symmetry": "B1u (∥ c)", "relative_intensity": 17, "raman_active": false, "kinetic_energy": "S 85%"}, {"frequency_cm-1": 158, "symmetry": "B2g", "relative_intensity": null, "raman_active": true, "kinetic_energy": "S 80%"}, {"frequency_cm-1": 159, "symmetry": "Ag", "relative_intensity": null, "raman_active": true, "kinetic_energy": "S 78%, La 15%"}, {"frequency_cm-1": 160, "symmetry": "B2u (∥ b)", "relative_intensity": 4, "raman_active": false, "kinetic_energy": "S 87%"}, {"frequency_cm-1": 163, "symmetry": "Au", "relative_intensity": null, "raman_active": false, "kinetic_energy": "S 89%"}, {"frequency_cm-1": 164, "symmetry": "B3g", "relative_intensity": null, "raman_active": true, "kinetic_energy": "S 83%"}, {"frequency_cm-1": 165, "symmetry": "B3u (∥ a)", "relative_intensity": 0, "raman_active": false, "kinetic_energy": "S 82%"}, {"frequency_cm-1": 167, "symmetry": "B1g", "relative_intensity": null, "raman_active": true, "kinetic_energy": "S 87%"}, {"frequency_cm-1": 168, "symmetry": "Ag", "relative_intensity": null, "raman_active": true, "kinetic_energy": "S 84%"}, {"frequency_cm-1": 178, "symmetry": "B2g", "relative_intensity": null, "raman_active": true, "kinetic_energy": "S 66%, La 19%, Sn 16%"}, {"frequency_cm-1": 179, "symmetry": "B2u (∥ b)", "relative_intensity": 3, "raman_active": false, "kinetic_energy": "S 71%, La 21%"}, {"frequency_cm-1": 180, "symmetry": "Ag", "relative_intensity": null, "raman_active": true, "kinetic_energy": "La 98%"}, {"frequency_cm-1": 180, "symmetry": "B1u (∥ c)", "relative_intensity": 2, "raman_active": false, "kinetic_energy": "S 78%, Sn 18%"}, {"frequency_cm-1": 180, "symmetry": "B3g", "relative_intensity": null, "raman_active": true, "kinetic_energy": "S 81%, La 19%"}, {"frequency_cm-1": 181, "symmetry": "B1g", "relative_intensity": null, "raman_active": true, "kinetic_energy": "La 89%"}, {"frequency_cm-1": 184, "symmetry": "Au", "relative_intensity": null, "raman_active": false, "kinetic_energy": "S 97%"}, {"frequency_cm-1": 191, "symmetry": "B1g", "relative_intensity": null, "raman_active": true, "kinetic_energy": "S 85%"}, {"frequency_cm-1": 201, "symmetry": "B3u (∥ a)", "relative_intensity": 0, "raman_active": false, "kinetic_energy": "La 92%"}, {"frequency_cm-1": 202, "symmetry": "B2g", "relative_intensity": null, "raman_active": true, "kinetic_energy": "La 86%"}, {"frequency_cm-1": 202, "symmetry": "B3g", "relative_intensity": null, "raman_active": true, "kinetic_energy": "La 83%, S 17%"}, {"frequency_cm-1": 204, "symmetry": "B2u (∥ b)", "relative_intensity": 0, "raman_active": false, "kinetic_energy": "La 79%, S 19%"}, {"frequency_cm-1": 253, "symmetry": "B3u (∥ a)", "relative_intensity": 0, "raman_active": false, "kinetic_energy": "O 100%", "motion": "stretches La–O"}, {"frequency_cm-1": 253, "symmetry": "B2u (∥ b)", "relative_intensity": 0, "raman_active": false, "kinetic_energy": "O 100%", "motion": "stretches La–O"}, {"frequency_cm-1": 254, "symmetry": "Ag", "relative_intensity": null, "raman_active": true, "kinetic_energy": "O 100%", "motion": "stretches La–O"}, {"frequency_cm-1": 254, "symmetry": "B1g", "relative_intensity": null, "raman_active": true, "kinetic_energy": "O 100%", "motion": "stretches La–O"}, {"frequency_cm-1": 274, "symmetry": "B1u (∥ c)", "relative_intensity": 100, "raman_active": false, "kinetic_energy": "O 91%", "motion": "stretches La–O"}, {"frequency_cm-1": 274, "symmetry": "Au", "relative_intensity": null, "raman_active": false, "kinetic_energy": "O 91%", "motion": "stretches La–O"}, {"frequency_cm-1": 275, "symmetry": "B2u (∥ b)", "relative_intensity": 0, "raman_active": false, "kinetic_energy": "O 91%", "motion": "stretches La–O"}, {"frequency_cm-1": 275, "symmetry": "B3u (∥ a)", "relative_intensity": 99, "raman_active": false, "kinetic_energy": "O 91%", "motion": "stretches La–O"}, {"frequency_cm-1": 292, "symmetry": "B1g", "relative_intensity": null, "raman_active": true, "kinetic_energy": "O 99%", "motion": "stretches La–O"}, {"frequency_cm-1": 292, "symmetry": "Ag", "relative_intensity": null, "raman_active": true, "kinetic_energy": "O 97%", "motion": "stretches La–O"}, {"frequency_cm-1": 293, "symmetry": "B1u (∥ c)", "relative_intensity": 0, "raman_active": false, "kinetic_energy": "O 96%", "motion": "stretches La–O"}, {"frequency_cm-1": 293, "symmetry": "Au", "relative_intensity": null, "raman_active": false, "kinetic_energy": "O 99%", "motion": "stretches La–O"}, {"frequency_cm-1": 306, "symmetry": "B2g", "relative_intensity": null, "raman_active": true, "kinetic_energy": "S 79%", "motion": "stretches Sn–S"}, {"frequency_cm-1": 308, "symmetry": "B1u (∥ c)", "relative_intensity": 9, "raman_active": false, "kinetic_energy": "S 84%", "motion": "stretches Sn–S"}, {"frequency_cm-1": 308, "symmetry": "B3u (∥ a)", "relative_intensity": 1, "raman_active": false, "kinetic_energy": "S 93%", "motion": "stretches Sn–S"}, {"frequency_cm-1": 308, "symmetry": "Ag", "relative_intensity": null, "raman_active": true, "kinetic_energy": "S 91%", "motion": "stretches Sn–S"}, {"frequency_cm-1": 308, "symmetry": "B3g", "relative_intensity": null, "raman_active": true, "kinetic_energy": "O 100%", "motion": "stretches La–O"}, {"frequency_cm-1": 308, "symmetry": "B2g", "relative_intensity": null, "raman_active": true, "kinetic_energy": "O 91%", "motion": "stretches La–O"}, {"frequency_cm-1": 315, "symmetry": "Ag", "relative_intensity": null, "raman_active": true, "kinetic_energy": "S 87%", "motion": "stretches Sn–S"}, {"frequency_cm-1": 315, "symmetry": "B3u (∥ a)", "relative_intensity": 9, "raman_active": false, "kinetic_energy": "S 87%", "motion": "stretches Sn–S"}, {"frequency_cm-1": 337, "symmetry": "B1u (∥ c)", "relative_intensity": 1, "raman_active": false, "kinetic_energy": "S 86%", "motion": "stretches Sn–S"}, {"frequency_cm-1": 337, "symmetry": "B2g", "relative_intensity": null, "raman_active": true, "kinetic_energy": "S 86%", "motion": "stretches Sn–S"}, {"frequency_cm-1": 355, "symmetry": "B1u (∥ c)", "relative_intensity": 0, "raman_active": false, "kinetic_energy": "S 97%", "motion": "stretches Sn–S"}, {"frequency_cm-1": 356, "symmetry": "B2g", "relative_intensity": null, "raman_active": true, "kinetic_energy": "S 96%", "motion": "stretches Sn–S"}, {"frequency_cm-1": 363, "symmetry": "B2u (∥ b)", "relative_intensity": 86, "raman_active": false, "kinetic_energy": "S 50%, O 29%, Sn 18%", "motion": "stretches Sn–S"}, {"frequency_cm-1": 368, "symmetry": "B3u (∥ a)", "relative_intensity": 3, "raman_active": false, "kinetic_energy": "S 94%", "motion": "stretches Sn–S"}, {"frequency_cm-1": 369, "symmetry": "Ag", "relative_intensity": null, "raman_active": true, "kinetic_energy": "S 94%", "motion": "stretches Sn–S"}, {"frequency_cm-1": 393, "symmetry": "Au", "relative_intensity": null, "raman_active": false, "kinetic_energy": "S 73%, Sn 24%", "motion": "stretches Sn–S"}, {"frequency_cm-1": 393, "symmetry": "B3g", "relative_intensity": null, "raman_active": true, "kinetic_energy": "S 69%, Sn 23%", "motion": "stretches Sn–S"}, {"frequency_cm-1": 401, "symmetry": "B2g", "relative_intensity": null, "raman_active": true, "kinetic_energy": "O 100%", "motion": "stretches La–O"}, {"frequency_cm-1": 401, "symmetry": "B3g", "relative_intensity": null, "raman_active": true, "kinetic_energy": "O 94%", "motion": "stretches La–O"}, {"frequency_cm-1": 403, "symmetry": "B1g", "relative_intensity": null, "raman_active": true, "kinetic_energy": "O 98%", "motion": "stretches La–O"}, {"frequency_cm-1": 403, "symmetry": "Ag", "relative_intensity": null, "raman_active": true, "kinetic_energy": "O 99%", "motion": "stretches La–O"}, {"frequency_cm-1": 422, "symmetry": "B1g", "relative_intensity": null, "raman_active": true, "kinetic_energy": "S 73%, Sn 25%", "motion": "stretches Sn–S"}, {"frequency_cm-1": 476, "symmetry": "B2u (∥ b)", "relative_intensity": 30, "raman_active": false, "kinetic_energy": "O 63%, S 26%", "motion": "stretches La–O"}, {"frequency_cm-1": 503, "symmetry": "Au", "relative_intensity": null, "raman_active": false, "kinetic_energy": "O 96%", "motion": "stretches La–O"}, {"frequency_cm-1": 504, "symmetry": "B3g", "relative_intensity": null, "raman_active": true, "kinetic_energy": "O 97%", "motion": "stretches La–O"}, {"frequency_cm-1": 505, "symmetry": "B1u (∥ c)", "relative_intensity": 0, "raman_active": false, "kinetic_energy": "O 98%", "motion": "stretches La–O"}, {"frequency_cm-1": 506, "symmetry": "B2g", "relative_intensity": null, "raman_active": true, "kinetic_energy": "O 98%", "motion": "stretches La–O"}, {"frequency_cm-1": 519, "symmetry": "B3u (∥ a)", "relative_intensity": 0, "raman_active": false, "kinetic_energy": "O 90%", "motion": "stretches La–O"}]}, "ground_state": {"method": "r²SCAN", "program": "dft", "energy_above_hull_meV_per_atom": 0, "magnetic_order": "none"}, "notes_on_the_results": {"notes": ["The second strongest line, at 275 cm⁻¹, is 99% as strong as the strongest, so a small error could make them change places.", "The Born charges, as means over directions and each element's atoms, are 4.43 for La, 3.15 for Sn, −3.14 for O and −1.91 for S. A line's dipole needn't follow from the mean Born charges, since their principal values run from −2.62 to −1.30 for S."]}, "run_times": {"this_property": ["r²SCAN DFPT Γ-point phonons, permittivity and Born charges with their ground state (32 atoms, 24 k-points, further k-points of its own for the field's response): 4.9 min on 16 vCPUs (AMD EPYC)."]}}